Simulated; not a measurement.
{"formula": "La4RhPtAu2", "space_group": "P2/m", "property": "Bader charges", "method": {"name": "r²SCAN, with Bader's analysis of the density", "program": "our DFT code", "known_error": "In our tests on over 100 crystals, our DFT code's and VASP's mean charges of an element differed by 0.01 e in the median, and by about 0.3 e at most, in perchlorates, where our DFT code's match a calculation with all the electrons."}, "notes": ["Sites are numbered by element in the order of the structure's list, and are given only where an element's atoms differ by 0.05 e or more.", "A Bader charge is not an oxidation state: in a salt it's usually smaller, and in an alloy it also counts how the atoms share the space.", "Our own script averages the atoms' charges, and gives any maximum of the density on a bond between two like atoms of a non-metal or metalloid to those atoms.", "Electrons between the atoms, as in an electride, count as an atom's unless the density has a maximum there.", "The values leave out spin–orbit coupling."], "values": {"mean_charges_e": {"La": 1.49, "Rh": -1.68, "Pt": -1.71, "Au": -1.29}, "charges_of_unlike_sites_e": {"Au1": -1.32, "Au2": -1.26}, "mean_basin_volumes_Å3": {"La": 22.9, "Rh": 30.9, "Pt": 33.0, "Au": 34.8}}, "structure": {"cell": {"a": 7.374, "b": 4.256, "c": 7.589, "beta": 108.93}, "sites": [["La", "2m", 0.2521, 0, 0.773], ["La", "2n", 0.2364, 0.5, 0.2251], ["Rh", "1a", 0, 0, 0], ["Pt", "1e", 0.5, 0.5, 0], ["Au", "1f", 0, 0.5, 0.5], ["Au", "1g", 0.5, 0, 0.5]], "relaxed_in": "r²SCAN", "starting_structure": "a calculated one from the Alexandria database"}, "ground_state": {"method": "r²SCAN", "program": "our DFT code", "energy_above_hull_meV_per_atom": 37, "magnetic_order": "none"}, "run_times": {"this_property": ["Our DFT code, r²SCAN single point with Bader charges (8 atoms, 384 k-points): 16 s on 16 vCPUs (AMD EPYC)."]}}